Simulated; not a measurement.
{"formula": "LiUGeO5", "space_group": "C2/c", "property": "refractive index and optical absorption", "method": {"name": "r²SCAN+U by independent particles, moved to HSE06's gap, without excitons, local fields, phonons or spin–orbit coupling", "program": "dft", "known_error": "We have no test on magnets, and in our tests on 54 other crystals with direct gaps over 1.2 eV, it missed the refractive index measured below the gap by 3% on average."}, "notes": ["In a magnet one shift for all transitions is crude, and those within an ion's own shell, which colour many such crystals, are missing. With uranium, spin–orbit coupling could lower the edge by anything from almost nothing to about 1.2 eV, and no value from this spectrum is corrected for that. If p, d or f levels of uranium form a band edge, spin–orbit coupling mixes them, which can brighten a weak or forbidden transition, though not one that parity forbids, and can shrink the spread between polarisations. r²SCAN+U misplaces the f levels of uranium, so the transitions from or to them are unreliable.", "Spin–orbit coupling, which is left out, splits a partly filled f shell, and may change the gap and this spectrum markedly.", "The onsets share the error of HSE06's gap. We have no test on such magnets, and in our tests on four magnetic dioxides of actinides HSE06 missed the measured gap by 0.3 eV on average.", "The remaining notes are on the crystal's structure and ground state.", "The ground state's moments on uranium are the spins alone, without the orbital moments that spin–orbit coupling brings. The real moments on uranium, and their order, may be quite different, or they may vanish.", "In our tests on UO₂, CeO₂ and CeF₃, the gap in r²SCAN+U was about 1 to 3 eV too narrow (against the measured gaps in Chen and Kaltsoyannis, J. Phys. Chem. C 126, 11426, 2022; Lukens et al., Chemical Science, 2023; and Itoh et al., Journal of Luminescence, 2009).", "With spin–orbit coupling a gap in r²SCAN+U is usually too narrow, so it needn't be nearer the real one than the gap without.", "r²SCAN+U can choose the wrong magnetic order, or give one to a crystal that really has none."], "values": {"refractive_index_at_long_wavelengths": 1.87, "electronic_permittivity": 3.5, "refractive_index_at_589_nm": 1.91, "refractive_index_at_589_nm_by_polarisation": {"at 6° from a": 1.87, "along b": 1.9, "nearly perpendicular to the ab plane": 1.95}, "birefringence_at_long_wavelengths": 0.073, "birefringence_at_589_nm": 0.081, "abbe_number": 35, "onset_of_direct_absorption_at_1_per_μm_eV": 5.12, "onset_above_band_gap_eV": 1.18, "onset_of_direct_absorption_at_10_per_μm_eV": 5.44, "direct_absorption_at_589_nm_per_μm": 0, "efficiency_of_an_ideal_solar_cell_0.5_μm_thick_by_direct_absorption_percent": 0.0}, "structure": {"cell": {"a": 6.239, "b": 9.812, "c": 7.852, "beta": 113.12}, "sites": [["Li", "4e", 0, 0.2845, 0.25], ["U", "4a", 0, 0, 0], ["Ge", "4e", 0, 0.7074, 0.25], ["O", "4e", 0, 0.0851, 0.25], ["O", "8f", 0.16, 0.1869, 0.66], ["O", "8f", 0.1762, 0.3998, 0.9285]], "relaxed_in": "r²SCAN+U (U = 1 eV on uranium)", "starting_structure": "a calculated one from the Alexandria database"}, "ground_state": {"method": "r²SCAN+U", "program": "dft", "energy_above_hull_meV_per_atom": 43, "magnetic_order": "antiferromagnetic"}, "notes_on_the_results": {"notes": ["Every transition is moved up by 1.35 eV, which makes the least direct gap 3.93 eV, as in HSE06. That is also its band gap.", "The transition across r²SCAN+U's least direct gap, at Γ, is forbidden or nearly so: its Kane energy 2|p|²/m is under 0.01 eV. No transition at that point up to 3.0 eV higher has a mean Kane energy of 1 eV.", "Direct absorption that is under 1 per μm, but can still matter in a thick piece, begins at the least direct gap of 3.93 eV.", "Some polarisation reaches 1 per μm at 5.08 eV, and at 5.29 eV all of them do, a spread of 0.21 eV. The first polarisation lies nearly perpendicular to the ab plane and the last perpendicular to the bc plane, 69° apart.", "Up to 11 eV, the mean ε₂, smoothed by 0.1 eV, has peaks of 3.1 at 6.4 eV, 4.2 at 8.3 eV and 3.5 at 10.5 eV."]}, "run_times": {"this_property": ["HSE06 single point with band energies, 2 runs (16 atoms, 45 k-points, spin-polarised): 6.4 min (bands at 7 k-points) and 7.5 min (bands at 5 k-points) on 16 vCPUs (Intel Xeon).", "PBEsol+U single point, 2 runs (16 atoms, 12 k-points, spin-polarised): 13 to 17 s each on 4 vCPUs (Intel Xeon).", "PBEsol+U search for the lowest filling of the orbitals (16 atoms, 12 k-points, spin-polarised, light settings): 40 s on 4 vCPUs (Intel Xeon).", "r²SCAN+U single point with independent-particle optics, 2 runs (16 atoms, 192 k-points, spin-polarised): 2.5 min (1 k-point for the optics, 50 empty bands) and 11 min (72 empty bands, k·p interpolation between the k-points) on 16 vCPUs.", "Together these used 7.4 vCPU-hours."]}}